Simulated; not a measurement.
{"series": "Dopants on 4.17% of the Mo sites of 2H-MoSe₂ (6.7×10²⁰ cm⁻³)", "what_changes": "the dopant", "about": "These values are gathered from the members' own records, and the series may have further members that aren't given here. A pair of members is compared in the methods that have both. The methods disagree on it if two put it in opposite orders, each by more than any stated margin, and it's otherwise too close to tell if one is within that margin. Signs are counted likewise. A percentage is null where the mean size is within the margin. Agreement between methods doesn't show that they're right.", "quantities": [{"quantity": "free electrons for each dopant, with holes negative", "methods_and_checks": ["Plane-wave PAW calculations in VASP 6.6.1 (our patched build) of ordered supercells with the undoped lattice, on r²SCAN's structures (with rVV10 in a layered host), with no spin–orbit coupling. Our own script unfolds their bands onto the host's."], "members": [{"member": "Ti", "note": "In HSE06 and TASK its carriers are neither clearly free nor clearly bound. In HSE06 and TASK a band edge isn't well defined.", "r²SCAN": -2.0, "LAK": -2.0}, {"member": "V", "HSE06": -1.0, "r²SCAN": -1.0, "TASK": -1.0, "LAK": -1.0}, {"member": "Cr", "note": "In r²SCAN, TASK and LAK it has a moment. In r²SCAN and LAK a band edge isn't well defined. In TASK other states lie between the host's edges, so the cell's own gap is narrower.", "r²SCAN": 0.0, "TASK": 0.0, "LAK": 0.0}, {"member": "Mn", "note": "It lowers its site's symmetry to the point group mm2. Another site or form lies close, and the other methods might prefer it. In r²SCAN, TASK and LAK it has a moment. In r²SCAN, TASK and LAK a band edge isn't well defined.", "r²SCAN": 0.0, "TASK": 0.0, "LAK": 0.0}, {"member": "Fe", "note": "It lowers its site's symmetry to the point group mm2. Another site or form lies close, and the other methods might prefer it. In r²SCAN, TASK and LAK it has a moment. In r²SCAN, TASK and LAK other states lie between the host's edges, so the cell's own gap is narrower.", "r²SCAN": 0.0, "TASK": 0.0, "LAK": 0.0}, {"member": "Zr", "note": "In HSE06 and TASK its carriers are neither clearly free nor clearly bound. In HSE06 and TASK a band edge isn't well defined.", "r²SCAN": -2.0, "LAK": -2.0}, {"member": "Nb", "HSE06": -1.0, "r²SCAN": -1.0, "TASK": -1.0, "LAK": -1.0}, {"member": "Tc", "note": "It lowers its site's symmetry to the point group mm2. Another site or form lies close, and the other methods might prefer it. In r²SCAN, TASK and LAK it has a moment. In TASK a band edge isn't well defined. In r²SCAN and LAK other states lie between the host's edges, so the cell's own gap is narrower.", "r²SCAN": 0.0, "TASK": 0.0, "LAK": 0.0}, {"member": "Ru", "note": "It lowers its site's symmetry to the point group mm2. Another site or form lies close, and the other methods might prefer it. In HSE06 a band edge isn't well defined. In r²SCAN, TASK and LAK other states lie between the host's edges, so the cell's own gap is narrower.", "HSE06": 0.0, "r²SCAN": 0.0, "TASK": 0.0, "LAK": 0.0}, {"member": "Sn", "note": "In r²SCAN, TASK and LAK it has a moment. In LAK a band edge isn't well defined.", "r²SCAN": 0.0, "TASK": 0.0, "LAK": 0.0}, {"member": "Hf", "note": "In HSE06, TASK and LAK its carriers are neither clearly free nor clearly bound. In HSE06 and TASK a band edge isn't well defined.", "r²SCAN": -2.0}, {"member": "Ta", "HSE06": -1.0, "r²SCAN": -1.0, "TASK": -1.0, "LAK": -1.0}, {"member": "W", "HSE06": 0.0, "r²SCAN": 0.0, "TASK": 0.0, "LAK": 0.0}, {"member": "Re", "note": "In LAK it has a moment. In r²SCAN a band edge isn't well defined.", "HSE06": 1.0, "r²SCAN": 1.0, "TASK": 1.0, "LAK": 1.0}, {"member": "Os", "note": "It lowers its site's symmetry to the point group mm2. Another site or form lies close, and the other methods might prefer it. In HSE06, r²SCAN, TASK and LAK other states lie between the host's edges, so the cell's own gap is narrower.", "HSE06": 0.0, "r²SCAN": 0.0, "TASK": 0.0, "LAK": 0.0}], "agreement": {"margin": 0.15, "all methods": {"on_each_member's_sign": {"agree": 6, "disagree": 0, "too_close_to_tell": 8}, "on_each_pair's_order": {"agree": 59, "disagree": 0, "too_close_to_tell": 32}}, "LAK against r²SCAN": {"on_each_member's_sign": {"agree": 6, "disagree": 0, "too_close_to_tell": 8}, "on_each_pair's_order": {"agree": 59, "disagree": 0, "too_close_to_tell": 32}, "mean_difference": 0.0, "mean_absolute_difference_as_percent_of_the_mean_size": 0.0, "mean_absolute_difference_in_changes_between_members_as_percent_of_their_mean_size": 0.0}, "TASK against r²SCAN": {"on_each_member's_sign": {"agree": 4, "disagree": 0, "too_close_to_tell": 8}, "on_each_pair's_order": {"agree": 35, "disagree": 0, "too_close_to_tell": 31}, "mean_difference": 0.0, "mean_absolute_difference_as_percent_of_the_mean_size": 0.0, "mean_absolute_difference_in_changes_between_members_as_percent_of_their_mean_size": 0.0}, "HSE06 against r²SCAN": {"on_each_member's_sign": {"agree": 4, "disagree": 0, "too_close_to_tell": 3}, "on_each_pair's_order": {"agree": 15, "disagree": 0, "too_close_to_tell": 6}, "mean_difference": 0.0, "mean_absolute_difference_as_percent_of_the_mean_size": 0.0, "mean_absolute_difference_in_changes_between_members_as_percent_of_their_mean_size": 0.0}}}, {"quantity": "the gap between the cell's own filled and empty bands, at the undoped lattice, in eV", "methods_and_checks": ["Plane-wave PAW calculations in VASP 6.6.1 (our patched build) of ordered supercells with the undoped lattice, on r²SCAN's structures (with rVV10 in a layered host), with no spin–orbit coupling. Our own script unfolds their bands onto the host's. It's over the k-points that were run, and counts the dopant's own bands. It's negative where they overlap, and isn't given where the carriers are clearly free or a band is partly filled."], "members": [{"member": "Ti", "note": "In HSE06 and TASK its carriers are neither clearly free nor clearly bound. In HSE06 and TASK a band edge isn't well defined.", "HSE06": 0.169, "TASK": 0.034}, {"member": "Cr", "note": "In r²SCAN, TASK and LAK it has a moment. In r²SCAN and LAK a band edge isn't well defined. In TASK other states lie between the host's edges, so the cell's own gap is narrower.", "r²SCAN": 0.592, "TASK": 0.687, "LAK": 0.683}, {"member": "Mn", "note": "It lowers its site's symmetry to the point group mm2. Another site or form lies close, and the other methods might prefer it. In r²SCAN, TASK and LAK it has a moment. In r²SCAN, TASK and LAK a band edge isn't well defined.", "r²SCAN": 0.267, "TASK": 0.353, "LAK": 0.397}, {"member": "Fe", "note": "It lowers its site's symmetry to the point group mm2. Another site or form lies close, and the other methods might prefer it. In r²SCAN, TASK and LAK it has a moment. In r²SCAN, TASK and LAK other states lie between the host's edges, so the cell's own gap is narrower.", "r²SCAN": 0.263, "TASK": 0.298, "LAK": 0.382}, {"member": "Zr", "note": "In HSE06 and TASK its carriers are neither clearly free nor clearly bound. In HSE06 and TASK a band edge isn't well defined.", "HSE06": 0.129, "TASK": 0.034}, {"member": "Tc", "note": "It lowers its site's symmetry to the point group mm2. Another site or form lies close, and the other methods might prefer it. In r²SCAN, TASK and LAK it has a moment. In TASK a band edge isn't well defined. In r²SCAN and LAK other states lie between the host's edges, so the cell's own gap is narrower.", "r²SCAN": 0.212, "TASK": 0.267, "LAK": 0.337}, {"member": "Ru", "note": "It lowers its site's symmetry to the point group mm2. Another site or form lies close, and the other methods might prefer it. In HSE06 a band edge isn't well defined. In r²SCAN, TASK and LAK other states lie between the host's edges, so the cell's own gap is narrower.", "HSE06": 0.856, "r²SCAN": 0.375, "TASK": 0.45, "LAK": 0.465}, {"member": "Sn", "note": "In r²SCAN, TASK and LAK it has a moment. In LAK a band edge isn't well defined."}, {"member": "Hf", "note": "In HSE06, TASK and LAK its carriers are neither clearly free nor clearly bound. In HSE06 and TASK a band edge isn't well defined.", "HSE06": 0.121, "TASK": 0.04}, {"member": "W", "HSE06": 1.39, "r²SCAN": 1.001, "TASK": 1.225, "LAK": 1.065}, {"member": "Re", "note": "In LAK it has a moment. In r²SCAN a band edge isn't well defined."}, {"member": "Os", "note": "It lowers its site's symmetry to the point group mm2. Another site or form lies close, and the other methods might prefer it. In HSE06, r²SCAN, TASK and LAK other states lie between the host's edges, so the cell's own gap is narrower.", "HSE06": 0.89, "r²SCAN": 0.406, "TASK": 0.509, "LAK": 0.494}], "agreement": {"margin": 0.01, "all methods": {"on_each_member's_sign": {"agree": 10, "disagree": 0}, "on_each_pair's_order": {"agree": 29, "disagree": 0, "too_close_to_tell": 4}}, "r²SCAN against TASK": {"on_each_member's_sign": {"agree": 7, "disagree": 0}, "on_each_pair's_order": {"agree": 20, "disagree": 0, "too_close_to_tell": 1}, "mean_difference": -0.0961, "mean_absolute_difference_as_percent_of_the_mean_size": 17.8, "mean_absolute_difference_in_changes_between_members_as_percent_of_their_mean_size": 17.9}, "LAK against TASK": {"on_each_member's_sign": {"agree": 7, "disagree": 0}, "on_each_pair's_order": {"agree": 21, "disagree": 0}, "mean_difference": 0.00486, "mean_absolute_difference_as_percent_of_the_mean_size": 10.3, "mean_absolute_difference_in_changes_between_members_as_percent_of_their_mean_size": 24.9}, "HSE06 against TASK": {"on_each_member's_sign": {"agree": 6, "disagree": 0}, "on_each_pair's_order": {"agree": 12, "disagree": 0, "too_close_to_tell": 3}, "mean_difference": 0.21, "mean_absolute_difference_as_percent_of_the_mean_size": 55.1, "mean_absolute_difference_in_changes_between_members_as_percent_of_their_mean_size": 32.3}}}, {"quantity": "the change in the gap between the host's band edges, at the undoped lattice, in eV", "methods_and_checks": ["Plane-wave PAW calculations in VASP 6.6.1 (our patched build) of ordered supercells with the undoped lattice, on r²SCAN's structures (with rVV10 in a layered host), with no spin–orbit coupling. Our own script unfolds their bands onto the host's. None of these functionals has the carriers' dynamical screening, which narrows a real doped crystal's gap, and only the hybrid has part of their exchange. The gap's narrowing by carriers missed our check: for Si in β-Ga₂O₃ and Zn in GaAs, HSE06 gave only about 12% of that inferred from measurements, and the meta-GGAs about 5%. For 11 isovalent dopants in tetrahedral hosts and In₂O₃, HSE06's change of gap, with the lattice free, always had the measured sign, and a median error of 0.02 eV, or 18% (15 to 34% in the meta-GGAs). It missed our check on the differences between one host's dopants. The array's shape matters. For 147 dopants in two shapes of cell, scaled to one concentration, r²SCAN's change of gap differed by a median of 0.012 eV (28% of it), and for one in ten by over 0.04 eV, or more than its own size. The edges are the host's own, at Γ and at 0.54 of the way from Γ to K, and each is the mean of any states that the dopant splits, at one k-point of the cell. Its own states, a split-off one or another valley may lie further into the gap."], "members": [{"member": "Ti", "note": "In HSE06 and TASK its carriers are neither clearly free nor clearly bound. In HSE06 and TASK a band edge isn't well defined.", "r²SCAN": -0.074, "LAK": -0.086}, {"member": "V", "HSE06": -0.072, "r²SCAN": -0.038, "TASK": -0.052, "LAK": -0.045}, {"member": "Cr", "note": "In r²SCAN, TASK and LAK it has a moment. In r²SCAN and LAK a band edge isn't well defined. In TASK other states lie between the host's edges, so the cell's own gap is narrower.", "TASK": 0.07}, {"member": "Mn", "note": "It lowers its site's symmetry to the point group mm2. Another site or form lies close, and the other methods might prefer it. In r²SCAN, TASK and LAK it has a moment. In r²SCAN, TASK and LAK a band edge isn't well defined."}, {"member": "Fe", "note": "It lowers its site's symmetry to the point group mm2. Another site or form lies close, and the other methods might prefer it. In r²SCAN, TASK and LAK it has a moment. In r²SCAN, TASK and LAK other states lie between the host's edges, so the cell's own gap is narrower.", "r²SCAN": -0.037, "TASK": -0.062, "LAK": -0.017}, {"member": "Zr", "note": "In HSE06 and TASK its carriers are neither clearly free nor clearly bound. In HSE06 and TASK a band edge isn't well defined.", "r²SCAN": -0.068, "LAK": -0.078}, {"member": "Nb", "HSE06": -0.066, "r²SCAN": -0.031, "TASK": -0.043, "LAK": -0.037}, {"member": "Tc", "note": "It lowers its site's symmetry to the point group mm2. Another site or form lies close, and the other methods might prefer it. In r²SCAN, TASK and LAK it has a moment. In TASK a band edge isn't well defined. In r²SCAN and LAK other states lie between the host's edges, so the cell's own gap is narrower.", "r²SCAN": -0.006, "LAK": -0.003}, {"member": "Ru", "note": "It lowers its site's symmetry to the point group mm2. Another site or form lies close, and the other methods might prefer it. In HSE06 a band edge isn't well defined. In r²SCAN, TASK and LAK other states lie between the host's edges, so the cell's own gap is narrower.", "r²SCAN": 0.067, "TASK": 0.056, "LAK": 0.073}, {"member": "Sn", "note": "In r²SCAN, TASK and LAK it has a moment. In LAK a band edge isn't well defined.", "r²SCAN": 0.097, "TASK": 0.063}, {"member": "Hf", "note": "In HSE06, TASK and LAK its carriers are neither clearly free nor clearly bound. In HSE06 and TASK a band edge isn't well defined.", "r²SCAN": -0.06, "LAK": -0.072}, {"member": "Ta", "HSE06": -0.061, "r²SCAN": -0.027, "TASK": -0.04, "LAK": -0.033}, {"member": "W", "HSE06": 0.004, "r²SCAN": 0.004, "TASK": 0.003, "LAK": 0.004}, {"member": "Re", "note": "In LAK it has a moment. In r²SCAN a band edge isn't well defined.", "HSE06": -0.001, "TASK": -0.009, "LAK": -0.004}, {"member": "Os", "note": "It lowers its site's symmetry to the point group mm2. Another site or form lies close, and the other methods might prefer it. In HSE06, r²SCAN, TASK and LAK other states lie between the host's edges, so the cell's own gap is narrower.", "HSE06": 0.026, "r²SCAN": 0.006, "TASK": 0.069, "LAK": 0.009}], "agreement": {"margin": 0.01, "all methods": {"on_each_member's_sign": {"agree": 9, "disagree": 0, "too_close_to_tell": 4}, "on_each_pair's_order": {"agree": 56, "disagree": 3, "too_close_to_tell": 10}}, "LAK against r²SCAN": {"on_each_member's_sign": {"agree": 8, "disagree": 0, "too_close_to_tell": 3}, "on_each_pair's_order": {"agree": 46, "disagree": 0, "too_close_to_tell": 9}, "mean_difference": -0.00191, "mean_absolute_difference_as_percent_of_the_mean_size": 20.3, "mean_absolute_difference_in_changes_between_members_as_percent_of_their_mean_size": 23.4}, "TASK against r²SCAN": {"on_each_member's_sign": {"agree": 6, "disagree": 0, "too_close_to_tell": 2}, "on_each_pair's_order": {"agree": 19, "disagree": 1, "too_close_to_tell": 8}, "mean_difference": -0.00588, "mean_absolute_difference_as_percent_of_the_mean_size": 56.4, "mean_absolute_difference_in_changes_between_members_as_percent_of_their_mean_size": 50.3}, "HSE06 against r²SCAN": {"on_each_member's_sign": {"agree": 3, "disagree": 0, "too_close_to_tell": 2}, "on_each_pair's_order": {"agree": 7, "disagree": 0, "too_close_to_tell": 3}, "mean_difference": -0.0166, "mean_absolute_difference_as_percent_of_the_mean_size": 116.0, "mean_absolute_difference_in_changes_between_members_as_percent_of_their_mean_size": 117.1}}}, {"quantity": "the change in the gap once the lattice is free, in eV", "methods_and_checks": ["Plane-wave PAW calculations in VASP 6.6.1 (our patched build) of ordered supercells with the undoped lattice, on r²SCAN's structures (with rVV10 in a layered host), with no spin–orbit coupling. Our own script unfolds their bands onto the host's. None of these functionals has the carriers' dynamical screening, which narrows a real doped crystal's gap, and only the hybrid has part of their exchange. The gap's narrowing by carriers missed our check: for Si in β-Ga₂O₃ and Zn in GaAs, HSE06 gave only about 12% of that inferred from measurements, and the meta-GGAs about 5%. For 11 isovalent dopants in tetrahedral hosts and In₂O₃, HSE06's change of gap, with the lattice free, always had the measured sign, and a median error of 0.02 eV, or 18% (15 to 34% in the meta-GGAs). It missed our check on the differences between one host's dopants. The array's shape matters. For 147 dopants in two shapes of cell, scaled to one concentration, r²SCAN's change of gap differed by a median of 0.012 eV (28% of it), and for one in ten by over 0.04 eV, or more than its own size. The edges are the host's own, at Γ and at 0.54 of the way from Γ to K, and each is the mean of any states that the dopant splits, at one k-point of the cell. Its own states, a split-off one or another valley may lie further into the gap. To that is added the undoped host's change of gap, in r²SCAN+rVV10, under the strain that would free the doped cell."], "members": [{"member": "Ti", "note": "In HSE06 and TASK its carriers are neither clearly free nor clearly bound. In HSE06 and TASK a band edge isn't well defined.", "r²SCAN": -0.124, "LAK": -0.135}, {"member": "V", "HSE06": -0.113, "r²SCAN": -0.079, "TASK": -0.093, "LAK": -0.086}, {"member": "Cr", "note": "In r²SCAN, TASK and LAK it has a moment. In r²SCAN and LAK a band edge isn't well defined. In TASK other states lie between the host's edges, so the cell's own gap is narrower.", "TASK": 0.065}, {"member": "Mn", "note": "It lowers its site's symmetry to the point group mm2. Another site or form lies close, and the other methods might prefer it. In r²SCAN, TASK and LAK it has a moment. In r²SCAN, TASK and LAK a band edge isn't well defined."}, {"member": "Fe", "note": "It lowers its site's symmetry to the point group mm2. Another site or form lies close, and the other methods might prefer it. In r²SCAN, TASK and LAK it has a moment. In r²SCAN, TASK and LAK other states lie between the host's edges, so the cell's own gap is narrower.", "r²SCAN": -0.047, "TASK": -0.072, "LAK": -0.027}, {"member": "Zr", "note": "In HSE06 and TASK its carriers are neither clearly free nor clearly bound. In HSE06 and TASK a band edge isn't well defined.", "r²SCAN": -0.122, "LAK": -0.132}, {"member": "Nb", "HSE06": -0.109, "r²SCAN": -0.074, "TASK": -0.086, "LAK": -0.08}, {"member": "Tc", "note": "It lowers its site's symmetry to the point group mm2. Another site or form lies close, and the other methods might prefer it. In r²SCAN, TASK and LAK it has a moment. In TASK a band edge isn't well defined. In r²SCAN and LAK other states lie between the host's edges, so the cell's own gap is narrower.", "r²SCAN": -0.009, "LAK": -0.007}, {"member": "Ru", "note": "It lowers its site's symmetry to the point group mm2. Another site or form lies close, and the other methods might prefer it. In HSE06 a band edge isn't well defined. In r²SCAN, TASK and LAK other states lie between the host's edges, so the cell's own gap is narrower.", "r²SCAN": 0.06, "TASK": 0.049, "LAK": 0.066}, {"member": "Sn", "note": "In r²SCAN, TASK and LAK it has a moment. In LAK a band edge isn't well defined.", "r²SCAN": 0.07, "TASK": 0.036}, {"member": "Hf", "note": "In HSE06, TASK and LAK its carriers are neither clearly free nor clearly bound. In HSE06 and TASK a band edge isn't well defined.", "r²SCAN": -0.112, "LAK": -0.123}, {"member": "Ta", "HSE06": -0.103, "r²SCAN": -0.069, "TASK": -0.082, "LAK": -0.075}, {"member": "W", "HSE06": 0.004, "r²SCAN": 0.005, "TASK": 0.003, "LAK": 0.005}, {"member": "Re", "note": "In LAK it has a moment. In r²SCAN a band edge isn't well defined.", "HSE06": -0.009, "TASK": -0.017, "LAK": -0.012}, {"member": "Os", "note": "It lowers its site's symmetry to the point group mm2. Another site or form lies close, and the other methods might prefer it. In HSE06, r²SCAN, TASK and LAK other states lie between the host's edges, so the cell's own gap is narrower.", "HSE06": 0.021, "r²SCAN": 0.0, "TASK": 0.063, "LAK": 0.004}], "agreement": {"margin": 0.01, "all methods": {"on_each_member's_sign": {"agree": 9, "disagree": 0, "too_close_to_tell": 4}, "on_each_pair's_order": {"agree": 58, "disagree": 2, "too_close_to_tell": 9}}, "LAK against r²SCAN": {"on_each_member's_sign": {"agree": 8, "disagree": 0, "too_close_to_tell": 3}, "on_each_pair's_order": {"agree": 48, "disagree": 0, "too_close_to_tell": 7}, "mean_difference": -0.00173, "mean_absolute_difference_as_percent_of_the_mean_size": 11.8, "mean_absolute_difference_in_changes_between_members_as_percent_of_their_mean_size": 15.0}, "TASK against r²SCAN": {"on_each_member's_sign": {"agree": 6, "disagree": 0, "too_close_to_tell": 2}, "on_each_pair's_order": {"agree": 20, "disagree": 2, "too_close_to_tell": 6}, "mean_difference": -0.006, "mean_absolute_difference_as_percent_of_the_mean_size": 43.1, "mean_absolute_difference_in_changes_between_members_as_percent_of_their_mean_size": 40.6}, "HSE06 against r²SCAN": {"on_each_member's_sign": {"agree": 3, "disagree": 0, "too_close_to_tell": 2}, "on_each_pair's_order": {"agree": 6, "disagree": 0, "too_close_to_tell": 4}, "mean_difference": -0.0166, "mean_absolute_difference_as_percent_of_the_mean_size": 55.1, "mean_absolute_difference_in_changes_between_members_as_percent_of_their_mean_size": 59.9}}}, {"quantity": "the lattice's mean linear strain over the dopants' density, in Å³", "methods_and_checks": [{"for": ["Ti", "V", "Zr", "Nb", "Hf", "Ta", "Re"], "about": "r²SCAN+rVV10 in VASP 6.6.1 (our patched build): the stress of an ordered supercell, relaxed at the undoped lattice, over the host's stiffness. Against measured lattices, for 17 dopants in Si, Ge, diamond, GaAs, GaSb and two oxides, the median error in the strain over the dopants' density was 0.25 Å³, or 9%, with every sign right, which passed our check. In those oxides, Nb's in SrTiO₃ was 1% too large, and Sn's in In₂O₃ 37% too small. It has no layered host. "}, {"for": ["Cr", "Mn", "Fe", "Tc", "Ru", "Sn", "W", "Os"], "about": "r²SCAN+rVV10 in VASP 6.6.1 (our patched build): the stress of an ordered supercell, relaxed at the undoped lattice, over the host's stiffness. Against measured lattices, for 17 dopants in Si, Ge, diamond, GaAs, GaSb and two oxides, the median error in the strain over the dopants' density was 0.25 Å³, or 9%, with every sign right, which passed our check. In those oxides, Nb's in SrTiO₃ was 1% too large, and Sn's in In₂O₃ 37% too small. It has no layered host."}], "members": [{"member": "Ti", "note": "In HSE06 and TASK its carriers are neither clearly free nor clearly bound. In HSE06 and TASK a band edge isn't well defined.", "r²SCAN+rVV10": -0.29}, {"member": "V", "r²SCAN+rVV10": -2.33}, {"member": "Cr", "note": "In r²SCAN, TASK and LAK it has a moment. In r²SCAN and LAK a band edge isn't well defined. In TASK other states lie between the host's edges, so the cell's own gap is narrower.", "r²SCAN+rVV10": -0.76}, {"member": "Mn", "note": "It lowers its site's symmetry to the point group mm2. Another site or form lies close, and the other methods might prefer it. In r²SCAN, TASK and LAK it has a moment. In r²SCAN, TASK and LAK a band edge isn't well defined.", "r²SCAN+rVV10": -0.21}, {"member": "Fe", "note": "It lowers its site's symmetry to the point group mm2. Another site or form lies close, and the other methods might prefer it. In r²SCAN, TASK and LAK it has a moment. In r²SCAN, TASK and LAK other states lie between the host's edges, so the cell's own gap is narrower.", "r²SCAN+rVV10": -0.55}, {"member": "Zr", "note": "In HSE06 and TASK its carriers are neither clearly free nor clearly bound. In HSE06 and TASK a band edge isn't well defined.", "r²SCAN+rVV10": 2.3}, {"member": "Nb", "r²SCAN+rVV10": -0.39}, {"member": "Tc", "note": "It lowers its site's symmetry to the point group mm2. Another site or form lies close, and the other methods might prefer it. In r²SCAN, TASK and LAK it has a moment. In TASK a band edge isn't well defined. In r²SCAN and LAK other states lie between the host's edges, so the cell's own gap is narrower.", "r²SCAN+rVV10": -0.05}, {"member": "Ru", "note": "It lowers its site's symmetry to the point group mm2. Another site or form lies close, and the other methods might prefer it. In HSE06 a band edge isn't well defined. In r²SCAN, TASK and LAK other states lie between the host's edges, so the cell's own gap is narrower.", "r²SCAN+rVV10": 0.29}, {"member": "Sn", "note": "In r²SCAN, TASK and LAK it has a moment. In LAK a band edge isn't well defined.", "r²SCAN+rVV10": 5.91}, {"member": "Hf", "note": "In HSE06, TASK and LAK its carriers are neither clearly free nor clearly bound. In HSE06 and TASK a band edge isn't well defined.", "r²SCAN+rVV10": 1.8}, {"member": "Ta", "r²SCAN+rVV10": -0.41}, {"member": "W", "r²SCAN+rVV10": 0.02}, {"member": "Re", "note": "In LAK it has a moment. In r²SCAN a band edge isn't well defined.", "r²SCAN+rVV10": -1.53}, {"member": "Os", "note": "It lowers its site's symmetry to the point group mm2. Another site or form lies close, and the other methods might prefer it. In HSE06, r²SCAN, TASK and LAK other states lie between the host's edges, so the cell's own gap is narrower.", "r²SCAN+rVV10": 0.43}]}, {"quantity": "the strain across c over the dopants' density, in Å³", "methods_and_checks": [{"for": ["Ti", "V", "Zr", "Nb", "Hf", "Ta", "Re"], "about": "r²SCAN+rVV10 in VASP 6.6.1 (our patched build): the stress of an ordered supercell, relaxed at the undoped lattice, over the host's stiffness. Against measured lattices, for 17 dopants in Si, Ge, diamond, GaAs, GaSb and two oxides, the median error in the strain over the dopants' density was 0.25 Å³, or 9%, with every sign right, which passed our check. In those oxides, Nb's in SrTiO₃ was 1% too large, and Sn's in In₂O₃ 37% too small. It has no layered host. "}, {"for": ["Cr", "Mn", "Fe", "Tc", "Ru", "Sn", "W", "Os"], "about": "r²SCAN+rVV10 in VASP 6.6.1 (our patched build): the stress of an ordered supercell, relaxed at the undoped lattice, over the host's stiffness. Against measured lattices, for 17 dopants in Si, Ge, diamond, GaAs, GaSb and two oxides, the median error in the strain over the dopants' density was 0.25 Å³, or 9%, with every sign right, which passed our check. In those oxides, Nb's in SrTiO₃ was 1% too large, and Sn's in In₂O₃ 37% too small. It has no layered host."}], "members": [{"member": "Ti", "note": "In HSE06 and TASK its carriers are neither clearly free nor clearly bound. In HSE06 and TASK a band edge isn't well defined.", "r²SCAN+rVV10": 5.9}, {"member": "V", "r²SCAN+rVV10": 2.25}, {"member": "Cr", "note": "In r²SCAN, TASK and LAK it has a moment. In r²SCAN and LAK a band edge isn't well defined. In TASK other states lie between the host's edges, so the cell's own gap is narrower.", "r²SCAN+rVV10": -0.34}, {"member": "Mn", "note": "It lowers its site's symmetry to the point group mm2. Another site or form lies close, and the other methods might prefer it. In r²SCAN, TASK and LAK it has a moment. In r²SCAN, TASK and LAK a band edge isn't well defined.", "r²SCAN+rVV10": 0.89}, {"member": "Fe", "note": "It lowers its site's symmetry to the point group mm2. Another site or form lies close, and the other methods might prefer it. In r²SCAN, TASK and LAK it has a moment. In r²SCAN, TASK and LAK other states lie between the host's edges, so the cell's own gap is narrower.", "r²SCAN+rVV10": 0.59}, {"member": "Zr", "note": "In HSE06 and TASK its carriers are neither clearly free nor clearly bound. In HSE06 and TASK a band edge isn't well defined.", "r²SCAN+rVV10": 9.85}, {"member": "Nb", "r²SCAN+rVV10": 4.9}, {"member": "Tc", "note": "It lowers its site's symmetry to the point group mm2. Another site or form lies close, and the other methods might prefer it. In r²SCAN, TASK and LAK it has a moment. In TASK a band edge isn't well defined. In r²SCAN and LAK other states lie between the host's edges, so the cell's own gap is narrower.", "r²SCAN+rVV10": 0.41}, {"member": "Ru", "note": "It lowers its site's symmetry to the point group mm2. Another site or form lies close, and the other methods might prefer it. In HSE06 a band edge isn't well defined. In r²SCAN, TASK and LAK other states lie between the host's edges, so the cell's own gap is narrower.", "r²SCAN+rVV10": 1.25}, {"member": "Sn", "note": "In r²SCAN, TASK and LAK it has a moment. In LAK a band edge isn't well defined.", "r²SCAN+rVV10": 11.09}, {"member": "Hf", "note": "In HSE06, TASK and LAK its carriers are neither clearly free nor clearly bound. In HSE06 and TASK a band edge isn't well defined.", "r²SCAN+rVV10": 8.89}, {"member": "Ta", "r²SCAN+rVV10": 4.78}, {"member": "W", "r²SCAN+rVV10": -0.03}, {"member": "Re", "note": "In LAK it has a moment. In r²SCAN a band edge isn't well defined.", "r²SCAN+rVV10": -0.98}, {"member": "Os", "note": "It lowers its site's symmetry to the point group mm2. Another site or form lies close, and the other methods might prefer it. In HSE06, r²SCAN, TASK and LAK other states lie between the host's edges, so the cell's own gap is narrower.", "r²SCAN+rVV10": 1.24}]}, {"quantity": "the strain along c over the dopants' density, in Å³", "methods_and_checks": [{"for": ["Ti", "V", "Zr", "Nb", "Hf", "Ta", "Re"], "about": "r²SCAN+rVV10 in VASP 6.6.1 (our patched build): the stress of an ordered supercell, relaxed at the undoped lattice, over the host's stiffness. Against measured lattices, for 17 dopants in Si, Ge, diamond, GaAs, GaSb and two oxides, the median error in the strain over the dopants' density was 0.25 Å³, or 9%, with every sign right, which passed our check. In those oxides, Nb's in SrTiO₃ was 1% too large, and Sn's in In₂O₃ 37% too small. It has no layered host. "}, {"for": ["Cr", "Mn", "Fe", "Tc", "Ru", "Sn", "W", "Os"], "about": "r²SCAN+rVV10 in VASP 6.6.1 (our patched build): the stress of an ordered supercell, relaxed at the undoped lattice, over the host's stiffness. Against measured lattices, for 17 dopants in Si, Ge, diamond, GaAs, GaSb and two oxides, the median error in the strain over the dopants' density was 0.25 Å³, or 9%, with every sign right, which passed our check. In those oxides, Nb's in SrTiO₃ was 1% too large, and Sn's in In₂O₃ 37% too small. It has no layered host."}], "members": [{"member": "Ti", "note": "In HSE06 and TASK its carriers are neither clearly free nor clearly bound. In HSE06 and TASK a band edge isn't well defined.", "r²SCAN+rVV10": -12.69}, {"member": "V", "r²SCAN+rVV10": -11.49}, {"member": "Cr", "note": "In r²SCAN, TASK and LAK it has a moment. In r²SCAN and LAK a band edge isn't well defined. In TASK other states lie between the host's edges, so the cell's own gap is narrower.", "r²SCAN+rVV10": -1.6}, {"member": "Mn", "note": "It lowers its site's symmetry to the point group mm2. Another site or form lies close, and the other methods might prefer it. In r²SCAN, TASK and LAK it has a moment. In r²SCAN, TASK and LAK a band edge isn't well defined.", "r²SCAN+rVV10": -2.42}, {"member": "Fe", "note": "It lowers its site's symmetry to the point group mm2. Another site or form lies close, and the other methods might prefer it. In r²SCAN, TASK and LAK it has a moment. In r²SCAN, TASK and LAK other states lie between the host's edges, so the cell's own gap is narrower.", "r²SCAN+rVV10": -2.82}, {"member": "Zr", "note": "In HSE06 and TASK its carriers are neither clearly free nor clearly bound. In HSE06 and TASK a band edge isn't well defined.", "r²SCAN+rVV10": -12.8}, {"member": "Nb", "r²SCAN+rVV10": -10.98}, {"member": "Tc", "note": "It lowers its site's symmetry to the point group mm2. Another site or form lies close, and the other methods might prefer it. In r²SCAN, TASK and LAK it has a moment. In TASK a band edge isn't well defined. In r²SCAN and LAK other states lie between the host's edges, so the cell's own gap is narrower.", "r²SCAN+rVV10": -0.98}, {"member": "Ru", "note": "It lowers its site's symmetry to the point group mm2. Another site or form lies close, and the other methods might prefer it. In HSE06 a band edge isn't well defined. In r²SCAN, TASK and LAK other states lie between the host's edges, so the cell's own gap is narrower.", "r²SCAN+rVV10": -1.62}, {"member": "Sn", "note": "In r²SCAN, TASK and LAK it has a moment. In LAK a band edge isn't well defined.", "r²SCAN+rVV10": -4.46}, {"member": "Hf", "note": "In HSE06, TASK and LAK its carriers are neither clearly free nor clearly bound. In HSE06 and TASK a band edge isn't well defined.", "r²SCAN+rVV10": -12.38}, {"member": "Ta", "r²SCAN+rVV10": -10.79}, {"member": "W", "r²SCAN+rVV10": 0.11}, {"member": "Re", "note": "In LAK it has a moment. In r²SCAN a band edge isn't well defined.", "r²SCAN+rVV10": -2.62}, {"member": "Os", "note": "It lowers its site's symmetry to the point group mm2. Another site or form lies close, and the other methods might prefer it. In HSE06, r²SCAN, TASK and LAK other states lie between the host's edges, so the cell's own gap is narrower.", "r²SCAN+rVV10": -1.2}]}, {"quantity": "the Fermi level's depth into the valence band, in eV", "methods_and_checks": ["Plane-wave PAW calculations in VASP 6.6.1 (our patched build) of ordered supercells with the undoped lattice, on r²SCAN's structures (with rVV10 in a layered host), with no spin–orbit coupling. Our own script unfolds their bands onto the host's. The rise of the absorption edge, or of the Fermi level over the valence edge, missed our check: for 10 donors in oxides and GaN, HSE06's was always above the measured one, by a median of 0.24 eV, or 82%, and the meta-GGAs' by 0.23 to 0.29 eV. It had the right order in 39 of the 41 pairs of one lab's samples that differ by over 0.05 eV. Between two shapes of cell, for 120 donors and acceptors in r²SCAN, the dopant's effect on the Fermi level differed by a median of 0.006 eV (2% of its depth), and for one in ten by over 0.04 eV (9%). Its effect on the mass differed by under 4% of the mass for nine in ten. "], "members": [{"member": "V", "HSE06": 0.274, "r²SCAN": 0.24, "TASK": 0.25, "LAK": 0.245}, {"member": "Nb", "HSE06": 0.285, "r²SCAN": 0.25, "TASK": 0.263, "LAK": 0.256}, {"member": "Ta", "HSE06": 0.275, "r²SCAN": 0.242, "TASK": 0.253, "LAK": 0.247}], "agreement": {"margin": 0.03, "all methods": {"on_each_member's_sign": {"agree": 3, "disagree": 0}, "on_each_pair's_order": {"agree": 0, "disagree": 0, "too_close_to_tell": 3}}, "r²SCAN against HSE06": {"on_each_member's_sign": {"agree": 3, "disagree": 0}, "on_each_pair's_order": {"agree": 0, "disagree": 0, "too_close_to_tell": 3}, "mean_difference": -0.034, "mean_absolute_difference_as_percent_of_the_mean_size": 12.2, "mean_absolute_difference_in_changes_between_members_as_percent_of_their_mean_size": null}, "TASK against HSE06": {"on_each_member's_sign": {"agree": 3, "disagree": 0}, "on_each_pair's_order": {"agree": 0, "disagree": 0, "too_close_to_tell": 3}, "mean_difference": -0.0227, "mean_absolute_difference_as_percent_of_the_mean_size": 8.2, "mean_absolute_difference_in_changes_between_members_as_percent_of_their_mean_size": null}, "LAK against HSE06": {"on_each_member's_sign": {"agree": 3, "disagree": 0}, "on_each_pair's_order": {"agree": 0, "disagree": 0, "too_close_to_tell": 3}, "mean_difference": -0.0287, "mean_absolute_difference_as_percent_of_the_mean_size": 10.3, "mean_absolute_difference_in_changes_between_members_as_percent_of_their_mean_size": null}}}, {"quantity": "the holes' optical mass, in free electron masses", "methods_and_checks": ["Plane-wave PAW calculations in VASP 6.6.1 (our patched build) of ordered supercells with the undoped lattice, on r²SCAN's structures (with rVV10 in a layered host), with no spin–orbit coupling. Our own script unfolds their bands onto the host's. The masses missed our check against measured plasma energies: for 10 pairs of host and dopant, HSE06's median error was 32%, and the meta-GGAs' 19 to 34%. In HSE06, Mo in In₂O₃ got no mass, and counts as a miss. P in Ge was within 1%, Sn in In₂O₃ about 10% too light, C in GaAs 45% too heavy, and Nb in SrTiO₃ 65% too light. Two labs' masses for Al in ZnO themselves differ by a factor of 1.8. Between two shapes of cell, for 120 donors and acceptors in r²SCAN, the dopant's effect on the Fermi level differed by a median of 0.006 eV (2% of its depth), and for one in ten by over 0.04 eV (9%). Its effect on the mass differed by under 4% of the mass for nine in ten."], "members": [{"member": "V", "HSE06": 0.932, "r²SCAN": 1.08, "TASK": 1.04, "LAK": 1.07}, {"member": "Nb", "HSE06": 0.899, "r²SCAN": 1.03, "TASK": 0.985, "LAK": 1.02}, {"member": "Ta", "HSE06": 0.918, "r²SCAN": 1.05, "TASK": 1.01, "LAK": 1.05}], "agreement": {"margin": 0.07, "all methods": {"on_each_member's_sign": {"agree": 3, "disagree": 0}, "on_each_pair's_order": {"agree": 0, "disagree": 0, "too_close_to_tell": 3}}, "r²SCAN against HSE06": {"on_each_member's_sign": {"agree": 3, "disagree": 0}, "on_each_pair's_order": {"agree": 0, "disagree": 0, "too_close_to_tell": 3}, "mean_difference": 0.137, "mean_absolute_difference_as_percent_of_the_mean_size": 15.0, "mean_absolute_difference_in_changes_between_members_as_percent_of_their_mean_size": null}, "TASK against HSE06": {"on_each_member's_sign": {"agree": 3, "disagree": 0}, "on_each_pair's_order": {"agree": 0, "disagree": 0, "too_close_to_tell": 3}, "mean_difference": 0.0953, "mean_absolute_difference_as_percent_of_the_mean_size": 10.4, "mean_absolute_difference_in_changes_between_members_as_percent_of_their_mean_size": null}, "LAK against HSE06": {"on_each_member's_sign": {"agree": 3, "disagree": 0}, "on_each_pair's_order": {"agree": 0, "disagree": 0, "too_close_to_tell": 3}, "mean_difference": 0.13, "mean_absolute_difference_as_percent_of_the_mean_size": 14.2, "mean_absolute_difference_in_changes_between_members_as_percent_of_their_mean_size": null}}}, {"quantity": "the holes' optical mass over that of the undoped host's rigid bands with as many, less one, in %", "methods_and_checks": ["Plane-wave PAW calculations in VASP 6.6.1 (our patched build) of ordered supercells with the undoped lattice, on r²SCAN's structures (with rVV10 in a layered host), with no spin–orbit coupling. Our own script unfolds their bands onto the host's. Between two shapes of cell, for 120 donors and acceptors in r²SCAN, the dopant's effect on the Fermi level differed by a median of 0.006 eV (2% of its depth), and for one in ten by over 0.04 eV (9%). Its effect on the mass differed by under 4% of the mass for nine in ten."], "members": [{"member": "V", "HSE06": 5.0, "r²SCAN": 10.0, "TASK": 12.0, "LAK": 10.0}, {"member": "Nb", "HSE06": 1.0, "r²SCAN": 5.0, "TASK": 6.0, "LAK": 6.0}, {"member": "Ta", "HSE06": 3.0, "r²SCAN": 8.0, "TASK": 9.0, "LAK": 8.0}], "agreement": {"margin": 8.0, "all methods": {"on_each_member's_sign": {"agree": 0, "disagree": 0, "too_close_to_tell": 3}, "on_each_pair's_order": {"agree": 0, "disagree": 0, "too_close_to_tell": 3}}, "r²SCAN against HSE06": {"on_each_member's_sign": {"agree": 0, "disagree": 0, "too_close_to_tell": 3}, "on_each_pair's_order": {"agree": 0, "disagree": 0, "too_close_to_tell": 3}, "mean_difference": 4.67, "mean_absolute_difference_as_percent_of_the_mean_size": null, "mean_absolute_difference_in_changes_between_members_as_percent_of_their_mean_size": null}, "TASK against HSE06": {"on_each_member's_sign": {"agree": 0, "disagree": 0, "too_close_to_tell": 3}, "on_each_pair's_order": {"agree": 0, "disagree": 0, "too_close_to_tell": 3}, "mean_difference": 6.0, "mean_absolute_difference_as_percent_of_the_mean_size": null, "mean_absolute_difference_in_changes_between_members_as_percent_of_their_mean_size": null}, "LAK against HSE06": {"on_each_member's_sign": {"agree": 0, "disagree": 0, "too_close_to_tell": 3}, "on_each_pair's_order": {"agree": 0, "disagree": 0, "too_close_to_tell": 3}, "mean_difference": 5.0, "mean_absolute_difference_as_percent_of_the_mean_size": null, "mean_absolute_difference_in_changes_between_members_as_percent_of_their_mean_size": null}}}, {"quantity": "the scattering potential for electrons, in eV Å³", "methods_and_checks": ["Plane-wave PAW calculations in VASP 6.6.1 (our patched build) of ordered supercells with the undoped lattice, on r²SCAN's structures (with rVV10 in a layered host), with no spin–orbit coupling. Our own script unfolds their bands onto the host's. The array folds host states near the conduction edge onto each other, and the dopant's self-consistent potential mixes them. The scattering potential is the root-mean-square matrix element between those that first become nearly level, about 0.01 eV from the edge and 0.63 Å⁻¹ apart, times the cell's volume. Where a second band is nearly level at the same wavevector, the mean includes the element with it too, which may be zero by symmetry. In the Born approximation the rate of scattering between them goes as its square. It isn't a mobility, and says nothing of scattering between other states. It's left out where the dopant mixes them strongly with further levels. It hasn't been checked against measurements."], "members": [{"member": "W", "HSE06": 6.0, "r²SCAN": 6.0, "TASK": 5.0, "LAK": 6.0}, {"member": "Re", "note": "In LAK it has a moment. In r²SCAN a band edge isn't well defined.", "HSE06": 22.0, "TASK": 22.0, "LAK": 21.0}], "agreement": {"margin": 10.0, "all methods": {"on_each_member's_sign": {"agree": 1, "disagree": 0, "too_close_to_tell": 1}, "on_each_pair's_order": {"agree": 1, "disagree": 0}}, "TASK against HSE06": {"on_each_member's_sign": {"agree": 1, "disagree": 0, "too_close_to_tell": 1}, "on_each_pair's_order": {"agree": 1, "disagree": 0}, "mean_difference": -0.5, "mean_absolute_difference_as_percent_of_the_mean_size": 3.6, "mean_absolute_difference_in_changes_between_members_as_percent_of_their_mean_size": 6.2}, "LAK against HSE06": {"on_each_member's_sign": {"agree": 1, "disagree": 0, "too_close_to_tell": 1}, "on_each_pair's_order": {"agree": 1, "disagree": 0}, "mean_difference": -0.5, "mean_absolute_difference_as_percent_of_the_mean_size": 3.6, "mean_absolute_difference_in_changes_between_members_as_percent_of_their_mean_size": 6.2}}}]}